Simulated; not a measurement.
{"formula": "Na3YBr6", "space_group": "P2_1/c", "property": "infrared spectrum", "method": {"name": "r²SCAN+rVV10, from the harmonic vibrations at Γ and the Born charges, with the response to a field in r²SCAN", "program": "dft", "known_error": "In our tests of r²SCAN on 200 measured infrared and Raman lines of 41 crystals, half of the frequencies were within 1.6% and nine in ten within 7%, soft ones worst, but no intensity was compared with a measurement."}, "notes": ["By symmetry, the optical modes are 12Ag + 12Bg, seen in Raman spectra alone; and 17Au + 16Bu, seen in infrared spectra alone.", "Only a few kinds of bond are examined in naming a mode's motion, so it may also stretch others.", "The lines are at their harmonic, transverse frequencies. Stability away from Γ wasn't calculated. Intensities are areas, averaged over directions and for a mole of the formula as it's written. A relative one has the largest as 100, and is null where symmetry forbids the line. Brackets give the direction of the field that is absorbed. Only the main shares of the kinetic energy are given.", "The remaining notes are on the crystal's structure and ground state.", "The gap of a halide in r²SCAN+rVV10 is typically 25 to 35% too narrow, by our tests."], "values": {"infrared_active_lines": 33, "strongest_line_cm-1": 194, "its_intensity_km_per_mol": 190, "total_intensity_km_per_mol": 1308, "highest_polar_longitudinal_frequency_cm-1": 241, "lines": [{"frequency_cm-1": 23, "symmetry": "Bu (⊥ b)", "relative_intensity": 16, "raman_active": false, "kinetic_energy": "Br 78%", "motion": "shifts YBr₆ groups"}, {"frequency_cm-1": 25, "symmetry": "Au (∥ b)", "relative_intensity": 0, "raman_active": false, "kinetic_energy": "Br 85%", "motion": "shifts YBr₆ groups"}, {"frequency_cm-1": 39, "symmetry": "Ag", "relative_intensity": null, "raman_active": true, "kinetic_energy": "Br 87%", "motion": "turns YBr₆ groups"}, {"frequency_cm-1": 41, "symmetry": "Bg", "relative_intensity": null, "raman_active": true, "kinetic_energy": "Br 94%", "motion": "turns YBr₆ groups"}, {"frequency_cm-1": 48, "symmetry": "Au (∥ b)", "relative_intensity": 2, "raman_active": false, "kinetic_energy": "Br 74%, Na 18%"}, {"frequency_cm-1": 50, "symmetry": "Au (∥ b)", "relative_intensity": 0, "raman_active": false, "kinetic_energy": "Br 78%, Y 16%", "motion": "bends YBr₆ groups"}, {"frequency_cm-1": 53, "symmetry": "Ag", "relative_intensity": null, "raman_active": true, "kinetic_energy": "Br 98%", "motion": "turns YBr₆ groups"}, {"frequency_cm-1": 55, "symmetry": "Bu (⊥ b)", "relative_intensity": 4, "raman_active": false, "kinetic_energy": "Br 74%", "motion": "bends YBr₆ groups"}, {"frequency_cm-1": 55, "symmetry": "Au (∥ b)", "relative_intensity": 5, "raman_active": false, "kinetic_energy": "Br 85%", "motion": "bends YBr₆ groups"}, {"frequency_cm-1": 59, "symmetry": "Bg", "relative_intensity": null, "raman_active": true, "kinetic_energy": "Br 90%", "motion": "turns YBr₆ groups"}, {"frequency_cm-1": 63, "symmetry": "Bu (⊥ b)", "relative_intensity": 5, "raman_active": false, "kinetic_energy": "Br 70%, Na 23%", "motion": "bends YBr₆ groups"}, {"frequency_cm-1": 63, "symmetry": "Ag", "relative_intensity": null, "raman_active": true, "kinetic_energy": "Br 84%, Na 16%", "motion": "bends YBr₆ groups"}, {"frequency_cm-1": 64, "symmetry": "Bg", "relative_intensity": null, "raman_active": true, "kinetic_energy": "Br 93%", "motion": "turns YBr₆ groups"}, {"frequency_cm-1": 65, "symmetry": "Au (∥ b)", "relative_intensity": 0, "raman_active": false, "kinetic_energy": "Br 77%, Y 17%", "motion": "bends YBr₆ groups"}, {"frequency_cm-1": 66, "symmetry": "Bu (⊥ b)", "relative_intensity": 16, "raman_active": false, "kinetic_energy": "Br 86%", "motion": "bends YBr₆ groups"}, {"frequency_cm-1": 69, "symmetry": "Ag", "relative_intensity": null, "raman_active": true, "kinetic_energy": "Br 73%, Na 27%"}, {"frequency_cm-1": 74, "symmetry": "Bu (⊥ b)", "relative_intensity": 11, "raman_active": false, "kinetic_energy": "Br 63%, Y 23%", "motion": "bends YBr₆ groups"}, {"frequency_cm-1": 75, "symmetry": "Au (∥ b)", "relative_intensity": 0, "raman_active": false, "kinetic_energy": "Br 44%, Na 43%"}, {"frequency_cm-1": 76, "symmetry": "Bg", "relative_intensity": null, "raman_active": true, "kinetic_energy": "Br 85%", "motion": "bends YBr₆ groups"}, {"frequency_cm-1": 78, "symmetry": "Au (∥ b)", "relative_intensity": 0, "raman_active": false, "kinetic_energy": "Br 75%, Na 22%", "motion": "bends YBr₆ groups"}, {"frequency_cm-1": 81, "symmetry": "Bu (⊥ b)", "relative_intensity": 14, "raman_active": false, "kinetic_energy": "Br 57%, Na 31%", "motion": "bends YBr₆ groups"}, {"frequency_cm-1": 83, "symmetry": "Ag", "relative_intensity": null, "raman_active": true, "kinetic_energy": "Br 61%, Na 39%", "motion": "bends YBr₆ groups"}, {"frequency_cm-1": 84, "symmetry": "Au (∥ b)", "relative_intensity": 0, "raman_active": false, "kinetic_energy": "Br 59%, Na 24%, Y 17%", "motion": "bends YBr₆ groups"}, {"frequency_cm-1": 89, "symmetry": "Bg", "relative_intensity": null, "raman_active": true, "kinetic_energy": "Br 82%, Na 18%", "motion": "bends YBr₆ groups"}, {"frequency_cm-1": 90, "symmetry": "Bu (⊥ b)", "relative_intensity": 16, "raman_active": false, "kinetic_energy": "Br 73%", "motion": "bends YBr₆ groups"}, {"frequency_cm-1": 94, "symmetry": "Au (∥ b)", "relative_intensity": 0, "raman_active": false, "kinetic_energy": "Na 49%, Br 45%"}, {"frequency_cm-1": 95, "symmetry": "Ag", "relative_intensity": null, "raman_active": true, "kinetic_energy": "Br 91%", "motion": "bends YBr₆ groups"}, {"frequency_cm-1": 98, "symmetry": "Bg", "relative_intensity": null, "raman_active": true, "kinetic_energy": "Br 94%", "motion": "bends YBr₆ groups"}, {"frequency_cm-1": 100, "symmetry": "Bu (⊥ b)", "relative_intensity": 58, "raman_active": false, "kinetic_energy": "Na 63%, Br 34%"}, {"frequency_cm-1": 103, "symmetry": "Ag", "relative_intensity": null, "raman_active": true, "kinetic_energy": "Br 64%, Na 36%", "motion": "bends YBr₆ groups"}, {"frequency_cm-1": 113, "symmetry": "Ag", "relative_intensity": null, "raman_active": true, "kinetic_energy": "Na 69%, Br 31%"}, {"frequency_cm-1": 114, "symmetry": "Bg", "relative_intensity": null, "raman_active": true, "kinetic_energy": "Na 54%, Br 46%"}, {"frequency_cm-1": 114, "symmetry": "Au (∥ b)", "relative_intensity": 14, "raman_active": false, "kinetic_energy": "Na 64%, Br 36%"}, {"frequency_cm-1": 118, "symmetry": "Bu (⊥ b)", "relative_intensity": 42, "raman_active": false, "kinetic_energy": "Na 54%, Br 46%"}, {"frequency_cm-1": 119, "symmetry": "Bg", "relative_intensity": null, "raman_active": true, "kinetic_energy": "Na 67%, Br 33%"}, {"frequency_cm-1": 133, "symmetry": "Bu (⊥ b)", "relative_intensity": 10, "raman_active": false, "kinetic_energy": "Na 81%, Br 17%"}, {"frequency_cm-1": 133, "symmetry": "Ag", "relative_intensity": null, "raman_active": true, "kinetic_energy": "Br 98%", "motion": "stretches Y–Br antisymmetrically"}, {"frequency_cm-1": 133, "symmetry": "Au (∥ b)", "relative_intensity": 13, "raman_active": false, "kinetic_energy": "Na 81%, Br 18%"}, {"frequency_cm-1": 138, "symmetry": "Ag", "relative_intensity": null, "raman_active": true, "kinetic_energy": "Br 92%", "motion": "stretches Y–Br antisymmetrically"}, {"frequency_cm-1": 142, "symmetry": "Bg", "relative_intensity": null, "raman_active": true, "kinetic_energy": "Br 95%", "motion": "stretches Y–Br antisymmetrically"}, {"frequency_cm-1": 151, "symmetry": "Bu (⊥ b)", "relative_intensity": 53, "raman_active": false, "kinetic_energy": "Na 70%, Br 25%"}, {"frequency_cm-1": 152, "symmetry": "Au (∥ b)", "relative_intensity": 66, "raman_active": false, "kinetic_energy": "Na 70%, Br 25%"}, {"frequency_cm-1": 152, "symmetry": "Bg", "relative_intensity": null, "raman_active": true, "kinetic_energy": "Br 57%, Na 43%"}, {"frequency_cm-1": 152, "symmetry": "Ag", "relative_intensity": null, "raman_active": true, "kinetic_energy": "Na 78%, Br 22%"}, {"frequency_cm-1": 158, "symmetry": "Bg", "relative_intensity": null, "raman_active": true, "kinetic_energy": "Na 60%, Br 40%"}, {"frequency_cm-1": 170, "symmetry": "Ag", "relative_intensity": null, "raman_active": true, "kinetic_energy": "Br 99%", "motion": "stretches Y–Br symmetrically"}, {"frequency_cm-1": 170, "symmetry": "Bg", "relative_intensity": null, "raman_active": true, "kinetic_energy": "Br 91%", "motion": "stretches Y–Br symmetrically"}, {"frequency_cm-1": 181, "symmetry": "Bu (⊥ b)", "relative_intensity": 73, "raman_active": false, "kinetic_energy": "Na 62%, Br 20%, Y 18%"}, {"frequency_cm-1": 182, "symmetry": "Au (∥ b)", "relative_intensity": 31, "raman_active": false, "kinetic_energy": "Na 78%, Br 20%"}, {"frequency_cm-1": 185, "symmetry": "Bu (⊥ b)", "relative_intensity": 12, "raman_active": false, "kinetic_energy": "Na 54%, Y 24%, Br 23%"}, {"frequency_cm-1": 186, "symmetry": "Bu (⊥ b)", "relative_intensity": 27, "raman_active": false, "kinetic_energy": "Na 40%, Y 33%, Br 27%", "motion": "stretches Y–Br antisymmetrically"}, {"frequency_cm-1": 187, "symmetry": "Au (∥ b)", "relative_intensity": 5, "raman_active": false, "kinetic_energy": "Na 78%, Br 16%"}, {"frequency_cm-1": 194, "symmetry": "Au (∥ b)", "relative_intensity": 100, "raman_active": false, "kinetic_energy": "Y 58%, Br 31%", "motion": "stretches Y–Br antisymmetrically"}, {"frequency_cm-1": 196, "symmetry": "Bu (⊥ b)", "relative_intensity": 75, "raman_active": false, "kinetic_energy": "Y 51%, Br 34%, Na 15%", "motion": "stretches Y–Br antisymmetrically"}, {"frequency_cm-1": 203, "symmetry": "Au (∥ b)", "relative_intensity": 0, "raman_active": false, "kinetic_energy": "Y 57%, Br 27%, Na 16%", "motion": "stretches Y–Br antisymmetrically"}, {"frequency_cm-1": 212, "symmetry": "Au (∥ b)", "relative_intensity": 2, "raman_active": false, "kinetic_energy": "Y 62%, Br 29%", "motion": "stretches Y–Br antisymmetrically"}, {"frequency_cm-1": 215, "symmetry": "Bu (⊥ b)", "relative_intensity": 18, "raman_active": false, "kinetic_energy": "Y 57%, Br 22%, Na 21%", "motion": "stretches Y–Br antisymmetrically"}]}, "structure": {"cell": {"a": 7.046, "b": 7.655, "c": 12.649, "beta": 122.91}, "sites": [["Na", "2a", 0, 0, 0], ["Na", "4e", 0.204, 0.0972, 0.7435], ["Y", "2d", 0.5, 0, 0.5], ["Br", "4e", 0.1058, 0.1786, 0.4288], ["Br", "4e", 0.2575, 0.688, 0.423], ["Br", "4e", 0.4077, 0.0574, 0.2574]], "relaxed_in": "r²SCAN+rVV10", "starting_structure": "a calculated one from the Materials Project"}, "ground_state": {"method": "r²SCAN+rVV10", "program": "dft", "energy_above_hull_meV_per_atom": 7, "magnetic_order": "none"}, "notes_on_the_results": {"notes": ["The Born charges, as means over directions and each element's atoms, are 1.20 for Na, 3.47 for Y and −1.18 for Br. A line's dipole needn't follow from the mean Born charges, since their principal values run from −1.95 to −0.73 for Br."]}, "run_times": {"this_property": ["r²SCAN+rVV10 finite-difference Γ-point phonons with their ground state (20 atoms, 24 k-points): 5.0 min on 16 vCPUs (Intel Xeon).", "r²SCAN DFPT permittivity and Born charges with their ground state (20 atoms, 24 k-points, further k-points of its own for the field's response): 18 s on 16 vCPUs (AMD EPYC).", "Together these used 84 vCPU-minutes."]}}